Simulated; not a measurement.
{"formula": "WMoS4", "space_group": "P-6m2", "property": "refractive index and optical absorption", "method": {"name": "r²SCAN+rVV10 by independent particles, moved to HSE06's gap, without excitons, local fields, phonons or spin–orbit coupling", "program": "dft", "known_error": "In our tests on 54 crystals with direct gaps over 1.2 eV, it missed the refractive index measured below the gap by 3% on average, while Abbe numbers were about a quarter too high, and absorption near the edge was often only half the measured."}, "notes": ["Local fields would lower the index and the absorption most for light polarised perpendicular to its layers. In our tests on four layered semiconductors, that index less the one within the layers was 0.2 to 0.6 too high, so a large birefringence may be half the real one, and a small one many times too small or of the wrong sign. If p, d or f levels of W form a band edge, spin–orbit coupling mixes them, which can brighten a weak or forbidden transition, though not one that parity forbids, and can shrink the spread between polarisations.", "The onsets share the error of HSE06's gap. In our tests on 150 semiconductors to which it gave 1 to 4 eV, HSE06 missed the measured gap by 0.3 eV on average, and was up to about 1 eV too narrow in ionic ones."], "caution": "Some of these results are doubtful; see the notes after them.", "structure": {"cell": {"a": 3.171, "c": 12.464}, "sites": [["W", "1a", 0, 0, 0], ["Mo", "1d", "1/3", "2/3", 0.5], ["S", "2g", 0, 0, 0.3751], ["S", "2h", "1/3", "2/3", 0.1253]], "relaxed_in": "r²SCAN+rVV10", "starting_structure": "a calculated one from the Alexandria database"}, "values": {"refractive_index_at_long_wavelengths": 3.39, "electronic_permittivity": 11.5, "refractive_index_at_589_nm": 4.16, "refractive_index_at_589_nm_by_polarisation": {"across c": 4.61, "along c": 3.07}, "birefringence_at_long_wavelengths": 0.755, "birefringence_at_589_nm": 1.541, "abbe_number": null, "onset_of_direct_absorption_at_1_per_μm_eV": 2.12, "onset_above_band_gap_eV": 0.76, "onset_of_direct_absorption_at_10_per_μm_eV": 2.29, "direct_absorption_at_589_nm_per_μm": 0.58, "efficiency_of_an_ideal_solar_cell_0.5_μm_thick_by_direct_absorption_percent": 13.1}, "ground_state": {"method": "r²SCAN+rVV10", "program": "dft", "energy_above_hull_meV_per_atom": 0, "magnetic_order": "none"}, "notes_on_the_results": {"notes": ["Every transition is moved up by 0.32 eV, which makes the least direct gap 1.91 eV, as in HSE06. The band gap in HSE06 is 1.36 eV, and without phonons nothing is absorbed between the two.", "The transition across r²SCAN+rVV10's least direct gap, at K, is weak: its Kane energy 2|p|²/m is 0.28 eV, as a mean over polarisations (0.42 across c and 0.00 along c). The first transition at that point whose mean Kane energy is 1 eV or more lies 0.26 eV higher.", "Some polarisation reaches 1 per μm at 2.12 eV, and at 2.75 eV all of them do, a spread of 0.63 eV. By axis, it is first reached at 2.12 eV across c and 2.75 eV along c.", "Up to 9 eV, the mean ε₂, smoothed, has peaks of 18 at 3.2 eV and 12 at 6.3 eV.", "Light of 589 nm lies above the direct gap, so the index there is the real part of a complex one, which we haven't tested and which can change fast with the wavelength. The mean index rises by 0.3637 from 656 to 486 nm, for an Abbe number of 8.7, which doesn't count, since the crystal absorbs at or near those wavelengths.", "Sunlight (AM1.5G) offers 34.2 mA/cm² above the band gap of 1.36 eV, of which a film 500 nm thick on a mirror, with no reflection at its front, absorbs 13.7 by direct transitions. With only the radiative loss of a perfect absorber with that gap, a film's efficiency would be 13.1%. With so indirect a gap a real film also absorbs with a phonon's help, as silicon does, and could be far more efficient.", "Spin–orbit coupling, which is left out, narrows the least direct gap by 0.26 eV, and may move the onsets by as much. The absorption at 589 nm could then be much stronger.", "The remaining notes are on the crystal's structure and ground state.", "The crystal's relaxation began in space group P3m1 with 6 atoms in the primitive cell, and ended within 0.03 Å of the higher symmetry of space group P-6m2.", "At its size, the gap in r²SCAN+rVV10 is typically 20 to 40% too narrow, by our tests, and can be under half the real one."]}, "run_times": {"this_property": ["HSE06 single point with band energies (6 atoms, 225 k-points, bands at 3 k-points): 24 s on 16 vCPUs (AMD EPYC).", "HSE06 single point (6 atoms, 225 k-points): 26 s on 16 vCPUs (AMD EPYC).", "r²SCAN+rVV10 single point with independent-particle optics, 2 runs (6 atoms, 363 k-points): 11 s (1 k-point for the optics, 20 empty bands) and 1.9 min (33 empty bands) on 4 vCPUs (AMD EPYC).", "Together these used 22 vCPU-minutes."]}}